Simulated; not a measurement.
{"formula": "Cs2K4Be2O5", "space_group": "C2/m", "property": "electric field gradients and quadrupole couplings", "method": {"name": "r²SCAN", "program": "dft", "known_error": "In our tests on 74 crystals, 83 quadrupole couplings of various elements lay typically 10% from the measured ones, and within 25% four times in five, though small ones can be far off."}, "notes": ["The gradients are for atoms at rest. Vzz is the tensor's principal value of largest size. A coupling is the size of eQVzz/h, for the isotope's tabulated quadrupole moment Q (Stone, IAEA, INDC(NDS)-0833, 2021). A site's number counts its element's sites in the structure's order.", "The remaining notes are on the crystal's structure and ground state.", "The gap in r²SCAN is typically 20 to 30% too narrow, by our tests."], "caution": "Some of these results are doubtful; see the notes after them.", "values": {"sites": {"Cs": {"Vzz_1e21_V_per_m2": 14.7, "asymmetry": 0.84, "isotope": "133Cs", "quadrupole_coupling_size_MHz": 1.22, "highest_NQR_line_MHz": 0.242}, "K1": {"Vzz_1e21_V_per_m2": 2.53, "asymmetry": 0.38, "Vzz_axis": "at 90° to its shortest bond (to O)", "isotope": "39K", "quadrupole_coupling_size_MHz": 3.69, "highest_NQR_line_MHz": 1.89}, "K2": {"Vzz_1e21_V_per_m2": -1.44, "asymmetry": 0.02, "Vzz_axis": "at 77° to its shortest bond (to O)", "isotope": "39K", "quadrupole_coupling_size_MHz": 2.1, "highest_NQR_line_MHz": 1.05}, "Be": {"Vzz_1e21_V_per_m2": 1.21, "asymmetry": 0.23, "isotope": "9Be", "quadrupole_coupling_size_MHz": 1.55, "highest_NQR_line_MHz": 0.781}, "O1": {"Vzz_1e21_V_per_m2": -5.18, "asymmetry": 0.31, "isotope": "17O", "quadrupole_coupling_size_MHz": 3.21, "highest_NQR_line_MHz": 0.945}, "O2": {"Vzz_1e21_V_per_m2": -3.02, "asymmetry": 0.52, "isotope": "17O", "quadrupole_coupling_size_MHz": 1.87, "highest_NQR_line_MHz": 0.534}}}, "structure": {"cell": {"a": 6.69, "b": 11.009, "c": 6.515, "beta": 95.35}, "sites": [["Cs", "4i", 0.3347, 0, 0.7012], ["K", "4g", 0, 0.236, 0], ["K", "4h", 0, 0.2264, 0.5], ["Be", "4i", 0.1789, 0, 0.1793], ["O", "2a", 0, 0, 0], ["O", "8j", 0.2329, 0.3757, 0.7357]], "relaxed_in": "r²SCAN", "starting_structure": "a guess, made by putting other elements into another crystal's structure, and relaxing or resizing it with learned potentials"}, "ground_state": {"method": "r²SCAN", "program": "dft", "energy_above_hull_meV_per_atom": 0, "magnetic_order": "none"}, "notes_on_the_results": {"notes": ["Where the asymmetry is near 1, Vzz's sign and axis say little."]}, "run_times": {"this_property": ["r²SCAN single point with electric field gradients (13 atoms, 180 k-points): 13 s on 4 vCPUs (AMD EPYC)."]}}